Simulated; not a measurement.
{"formula": "Ba8Rh3Se", "space_group": "R-3m", "property": "magnetic moments under pressure", "method": {"name": "r²SCAN+rVV10, from cells of slightly less and more volume with the shape and atoms relaxed, at 0 K", "program": "dft", "known_error": "In our tests of r²SCAN on three strongly magnetic metals, the net moment's fall with pressure was within 12% of the measured one in two of them, but three times too small in YFe₂, and in 29 crystals whose d ln m/d ln V was 1 or more, another meta-GGA found no magnetic order in half, and typically differed by a factor of two in the rest."}, "notes": ["Its molecules, chains or layers are only weakly bound to one another, so the modulus, and any slope per GPa, is rough.", "The remaining notes are on the crystal's structure and ground state.", "r²SCAN+rVV10 can give a metal moments that are too large, or that the real one lacks, and can choose the wrong order."], "caution": "Some of these results are doubtful; see the notes after them.", "structure": {"cell": {"a": 9.137, "c": 21.667}, "sites": [["Ba", "6c", 0, 0, 0.2453], ["Ba", "18h", 0.1579, 0.8421, 0.093], ["Rh", "9d", 0.5, 0, 0.5], ["Se", "3b", 0, 0, 0.5]], "relaxed_in": "r²SCAN+rVV10", "starting_structure": "a calculated one from the Alexandria database"}, "values": {"log_moment_slope_with_log_volume": null, "hydrostatic_bulk_modulus_GPa": 11.2}, "ground_state": {"method": "r²SCAN+rVV10", "program": "dft", "energy_above_hull_meV_per_atom": 50, "magnetic_order": "ferromagnetic", "kind_of_order_is_decided_in_this_method": false}, "notes_on_the_results": {"notes": ["With 2% less and more volume (steps of 0.02 in ln V), and the shape and atoms relaxed, in the same magnetic order, the pressure changes by +0.23 and −0.21 GPa, which is a bulk modulus of 11.2 GPa. Each 1% of volume changes a by 0.11% and c by 0.79%.", "The integral of the spin density's size, which is 0.18 μB per atom, changes by −0.17% when squeezed and by −1.03% when stretched. Those make no single slope, as where the spin state changes. The squeezed side alone gives a d ln m/d ln V of 0.09 and the stretched side −0.51, and neither counts as a result.", "The remaining notes are on the crystal's structure and ground state.", "The magnetic order is undecided, since a rougher run with opposed spins, which are slight within the atomic spheres, ended near or below parallel spins and wasn't followed up."]}, "run_times": {"this_property": ["r²SCAN+rVV10 relaxation in a fixed cell, 7 runs (12 atoms, 6×6×6 k-mesh, spin-polarised): from 24 s to 88 s (both of those: 2 steps) on 16 vCPUs, summing to 6.9 min."]}}